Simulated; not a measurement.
{"formula": "Li6Sr3Nb2O11", "space_group": "Pmma", "property": "Bader charges", "method": {"name": "r²SCAN, with Bader's analysis of the density", "program": "our DFT code", "known_error": "In our tests on over 100 crystals, our DFT code's and VASP's mean charges of an element differed by 0.01 e in the median, and by about 0.3 e at most, in perchlorates, where our DFT code's match a calculation with all the electrons."}, "notes": ["Sites are numbered by element in the order of the structure's list, and are given only where an element's atoms differ by 0.05 e or more.", "A Bader charge is not an oxidation state: in a salt it's usually smaller, and in an alloy it also counts how the atoms share the space.", "Our own script averages the atoms' charges, and gives any maximum of the density on a bond between two like atoms of a non-metal or metalloid to those atoms.", "The remaining notes are on the crystal's structure and ground state.", "In a wide-gap oxide of Ti, V, Nb, Ta, Mo or W, the gap in r²SCAN is typically 0 to 15% below the measured edge of absorption, by our tests."], "structure": {"cell": {"a": 10.56, "b": 8.325, "c": 5.815}, "sites": [["Li", "4g", 0, 0.3557, 0], ["Li", "4k", 0.25, 0.1459, 0.1498], ["Li", "4k", 0.25, 0.3153, 0.7808], ["Sr", "2e", 0.25, 0, 0.6176], ["Sr", "4h", 0, 0.2635, 0.5], ["Nb", "2a", 0, 0, 0], ["Nb", "2f", 0.25, 0.5, 0.2615], ["O", "2f", 0.25, 0.5, 0.9427], ["O", "4i", 0.1069, 0, 0.2815], ["O", "4j", 0.0604, 0.5, 0.2509], ["O", "4k", 0.25, 0.3012, 0.43], ["O", "8l", 0.1108, 0.1743, 0.8684]], "relaxed_in": "r²SCAN", "starting_structure": "a measured one from the Crystallography Open Database"}, "values": {"mean_charges_e": {"Li": 0.89, "Sr": 1.59, "Nb": 2.79, "O": -1.43}, "charges_of_unlike_sites_e": {"Nb1": 2.84, "Nb2": 2.73, "O1": -1.34, "O2": -1.43, "O3": -1.44, "O4": -1.38, "O5": -1.46}, "mean_basin_volumes_Å3": {"Li": 3.0, "Sr": 15.8, "Nb": 9.6, "O": 15.5}}, "ground_state": {"method": "r²SCAN", "program": "our DFT code", "energy_above_hull_meV_per_atom": 0, "magnetic_order": "none"}, "run_times": {"this_property": ["Our DFT code, r²SCAN single point with Bader charges (44 atoms, 90 k-points): 23 s on 16 vCPUs (AMD EPYC)."]}}